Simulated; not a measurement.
{"formula": "CaMg(AsO4)F", "space_group": "C2/c", "property": "point defect", "of": {"defect": "Mo on As's site"}, "method": {"name": "DD-RSH-CAM supercell at one k-point, with the atoms held where r²SCAN left them after a search in PBEsol, and corrected for its size, with a higher spin's energy counted from its closed shell's by a second code", "program": "VASP 6.6.1, with our DFT code for the band gap and the permittivities, our DFT code for the energy of a higher spin against its closed shell, and pydefect 0.10.1 for the correction", "known_error": "Seventeen donors' levels were 0.19 eV from measured ones on average, but the six deeper than 0.1 eV were 0.4 off and the worst 1.7. None of those checks against measurement had a state whose energy was counted from its closed shell's by a second code, as one is here."}, "notes": ["Charges from +1 to −1 were calculated, in a supercell of 80 atoms whose images lie 10.0 Å apart. There, at one mean-value k-point, away from Γ, VASP relaxed eight defect structures with PBEsol, and then, with r²SCAN, the best at each charge that the defect held. A relaxation stops, often at its first step in the second functional, once it is predicted to gain under 4 meV more in the first or 8 meV in the second, and that gain is counted. One that runs out of steps may have up to 50 meV left. The size correction (after Kumagai and Oba) uses a static permittivity of 7.9 to 15.1 by axis.", "Where Mo has a partly filled d or f shell, its levels are less sure, since its structures and spins are r²SCAN's, and a hybrid too can misplace such a shell.", "The remaining notes are on the crystal's structure and ground state.", "The gap in r²SCAN is typically 20 to 30% too narrow, by our tests."], "caution": "Some of these results are doubtful; see the notes after them.", "values": {"host_band_gap_eV": 8.84, "stable_charges": [1, 0, -1], "transition_levels": [{"charges": "+1/0", "above_valence_band_eV": 5.61, "below_conduction_band_eV": 3.22}, {"charges": "0/-1", "above_valence_band_eV": 6.77, "below_conduction_band_eV": 2.07}]}, "structure": {"cell": {"a": 6.698, "b": 8.944, "c": 7.066, "beta": 113.42}, "sites": [["Ca", "4e", 0, 0.3322, 0.25], ["Mg", "4a", 0, 0, 0], ["As", "4e", 0, 0.6787, 0.25], ["O", "8f", 0.1133, 0.2151, 0.6203], ["O", "8f", 0.179, 0.438, 0.9231], ["F", "4e", 0, 0.0818, 0.25]], "relaxed_in": "r²SCAN", "starting_structure": "a measured one from the Crystallography Open Database"}, "ground_state": {"method": "r²SCAN", "program": "our DFT code", "energy_above_hull_meV_per_atom": 0, "magnetic_order": "none"}, "notes_on_the_results": {"notes": ["VASP then ran DD-RSH-CAM on three of the defect's structures and on the perfect cell, with the atoms held. Those are the states that were stable in r²SCAN or might become so, and the hybrid hasn't tested any other charge. The valence-band top is the perfect cell's highest level, moved by r²SCAN's step from its k-point to the true top, and the gap of 8.8 eV is DD-RSH-CAM's by our DFT code. DD-RSH-CAM's share of exact exchange falls from 100% at short range to 36% at long range, which is the inverse of the crystal's electronic permittivity, and is half way between at 0.3 Å.", "As the Fermi level rises through the gap, the defect's charge goes from +1 to 0, then −1. (+1/0) lies 5.61 eV above the valence-band top and 3.22 eV below the conduction-band bottom. (0/−1) lies 6.77 eV above the valence-band top and 2.07 eV below the conduction-band bottom.", "At a charge of +1, it has 4 O at 1.78 Å, where As had 4 O at 1.69 Å. At a charge of 0, with one unpaired electron and 86% of the atoms' spin on one Mo, it has 4 O at 1.83 Å, where As had 4 O at 1.69 Å. At a charge of −1, with two unpaired electrons and 78% of the atoms' spin on one Mo, it has 4 O at 1.88 to 1.92 Å, where As had 4 O at 1.69 Å.", "Where a closed shell's last filled and first empty orbitals lay close in energy and were at least partly localised, our DFT code relaxed it in r²SCAN both without spin and as a triplet. For the charge of −1, where they lay 0.87 eV apart, the triplet was then relaxed in VASP too, and there it lies 0.39 eV lower than the closed shell, and so takes its place. Our DFT code then ran DD-RSH-CAM on both spins, each held at its own structure in r²SCAN. The higher spin's energy is VASP's for the closed shell plus our DFT code's difference, and its atoms' spins are our DFT code's, by Hirshfeld's partition. In DD-RSH-CAM the triplet at −1 is 0.81 eV lower than the closed shell, and takes its place. No state with opposed spins and no net moment was sought.", "At a charge of +1, DD-RSH-CAM leaves a force of 1.1 eV/Å, net of any in the perfect cell, on an atom, so that state might gain up to some tenths of an eV by relaxing.", "Each charge's spin was chosen in PBEsol, unless a triplet was run as above, and at a k-point that splits degenerate levels, so a higher one may be the true one. Only the nearest neighbours are listed, so longer bonds may be left out.", "In the study in r²SCAN, the last electron at a charge of −1 is bound hardly more deeply, if at all, than one that traps itself in the perfect crystal, which gains 0.97 eV with its self-interaction avoided. So it may belong or pass to the host, and that charge may not be stable. In our tests on nine oxides of Zn, Cd or main-group metals, DD-RSH-CAM's gap was always wider than the measured one, by 0.7 eV on average. So this gap may be too wide, and levels may lie nearer one edge or both than is given."]}, "run_times": {"this_property": ["Our DFT code, r²SCAN DFPT permittivity and Born charges with their ground state (16 atoms, 48 k-points, further k-points of its own for the field's response): 12 s on 16 vCPUs (AMD EPYC).", "Our DFT code, RPA@r²SCAN dielectric matrix at one q-point with its ground state (16 atoms, 3 k-points, 810 empty bands, 150 eV screening cutoff): 13 s on 16 vCPUs (AMD EPYC).", "Our DFT code, DD-RSH-CAM single point (16 atoms, 30 k-points): 40 s on 16 vCPUs (AMD EPYC).", "Our DFT code, r²SCAN single point (16 atoms, 48 k-points): 9 s on 4 vCPUs (AMD EPYC).", "Our DFT code, HSE06 single point (16 atoms, 30 k-points): 32 s on 16 vCPUs (AMD EPYC).", "Our DFT code, r²SCAN single point with band energies (16 atoms, 120 k-points, bands at 4 k-points): 16 s on 4 vCPUs (AMD EPYC).", "Our DFT code, r²SCAN DFPT Γ-point phonons, permittivity and Born charges with their ground state (16 atoms, 48 k-points, further k-points of its own for the field's response): 23 s on 16 vCPUs (AMD EPYC).", "pydefect, finite-size charge corrections, 12 runs: 2 to 3 s each on 4 vCPUs, summing to 30 s.", "Our DFT code, r²SCAN relaxation of a supercell's atoms, to compare its spins, 2 runs (80 atoms, 1 k-point): 1.7 min (3 steps) and 6.1 min (spin-polarised, 6 steps) on 4 vCPUs (Intel Xeon).", "Our DFT code, DD-RSH-CAM single point of a supercell, to compare its spins, 2 runs (80 atoms, 1 k-point): 9.4 min and 12 min (spin-polarised) on 4 vCPUs (Intel Xeon).", "Its runs, timed or not, include those on the perfect crystal, and the semilocal search for the defect's structures."]}}